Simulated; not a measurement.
{"material": "amorphous Si₉₅Zn₅ oxide", "nominal_atomic_percent": {"O": 66.1, "Si": 32.2, "Zn": 1.69}, "how_its_cells_were_made": "The learned potential PET-MAD-S 1.6 cooled 6 melts of about 100 atoms (starting temperature 4400 to 4500 K) at 98 to 99 K/ps, with its pressure corrected to DFT's, to 45% of their starting temperature, and then to 300 K in a few ps. VASP, in r²SCAN+rVV10 without spin, then relaxed each glass's atoms and volume at 0 K. Springs kept the hot anions from pairing. So fast a quench leaves more disorder than a real glass has, and the composition may really crystallise or unmix.", "cell": "Number 3 of 6. One cell's values scatter about the glass's.", "atoms_in_the_cell": {"O": 66, "Si": 32, "Zn": 2}, "structure": {"method": "A learned potential's quench, last relaxed in r²SCAN+rVV10 by our DFT code.", "cubic_cell_side_angstrom": 11.279, "positions_angstrom": {"O": [[11.13, 7.65, 5.56], [5.83, 0.47, 0.68], [0.46, 9.39, 0.08], [7.3, 7.05, 10.48], [3.23, 5.94, 0.8], [6.26, 9.57, 3.95], [0.28, 4.21, 9.96], [2.38, 0.71, 7.43], [8.7, 6.3, 5.51], [4.11, 10.39, 2.15], [0.2, 7.28, 9.9], [6.71, 4.41, 5.66], [2.66, 8.35, 9.86], [2.66, 8.25, 1.78], [2.15, 0.97, 4.97], [6.87, 5.24, 1.09], [11.17, 0.28, 4.21], [0.91, 10.76, 9.14], [0.75, 6.74, 1.01], [7.34, 4.29, 10.09], [0.95, 2.68, 3.34], [3.85, 10.57, 5.75], [9.01, 3.36, 5.62], [2.54, 5.86, 9.47], [5.33, 8.37, 9.67], [0.28, 1.97, 8.45], [9.36, 2.8, 9.53], [1.06, 0.21, 1.94], [7.4, 3.17, 7.82], [3.46, 1.38, 0.91], [9.51, 4.74, 1.47], [8.4, 0.58, 0.55], [11.02, 0.68, 11.1], [5.09, 5.57, 10.33], [10.99, 9.31, 2.77], [9.74, 10.07, 9.8], [5.34, 8.5, 6.22], [10.04, 6.94, 3.33], [3.98, 9.86, 8.17], [10.11, 1.75, 2.02], [8.64, 11.16, 7.67], [0.16, 2.51, 5.77], [10.34, 9.08, 7.48], [9.79, 7.91, 0.87], [7.25, 1.56, 5.87], [3.33, 3.71, 10.86], [6.17, 10.83, 7.05], [10.96, 5.04, 5.02], [1.15, 2.6, 0.73], [7.05, 1.51, 9.85], [7.73, 2.81, 1.93], [1.38, 7.62, 7.66], [2.0, 6.01, 3.19], [7.91, 8.7, 8.52], [4.14, 8.26, 3.86], [7.85, 4.97, 3.43], [6.32, 6.85, 4.5], [10.56, 4.21, 7.55], [8.23, 10.44, 5.29], [2.04, 9.87, 3.71], [3.93, 10.4, 10.78], [1.28, 9.88, 6.26], [7.92, 0.39, 3.06], [8.47, 9.05, 2.91], [2.42, 1.54, 9.86], [7.1, 10.0, 10.53]], "Si": [[0.42, 8.59, 6.76], [0.76, 1.65, 4.54], [10.2, 6.53, 4.89], [6.93, 8.52, 9.83], [8.52, 1.4, 1.93], [7.76, 2.91, 9.36], [4.3, 0.0, 0.82], [7.54, 3.12, 6.24], [4.86, 9.92, 6.83], [11.24, 7.85, 0.13], [9.15, 9.75, 8.33], [1.49, 0.95, 8.71], [7.36, 5.65, 4.79], [2.2, 6.71, 1.77], [3.28, 9.23, 2.9], [7.09, 0.29, 10.96], [7.74, 10.22, 3.76], [2.59, 2.34, 11.23], [6.64, 5.57, 10.81], [10.5, 3.78, 6.01], [10.78, 3.3, 8.9], [11.17, 10.54, 10.37], [0.66, 10.53, 3.19], [3.53, 5.29, 10.65], [7.57, 0.08, 6.46], [8.02, 4.43, 1.93], [0.19, 1.36, 1.22], [9.8, 8.28, 2.47], [3.97, 9.25, 9.66], [5.55, 8.27, 4.62], [1.7, 7.23, 9.19], [2.37, 11.1, 6.08]], "Zn": [[10.7, 4.55, 0.19], [1.18, 4.45, 3.49]]}}, "density": {"method": "The volume that VASP's r²SCAN+rVV10 gave after the learned potential's quench.", "known_error": "It was 4% from the measured density (root mean square) in 45 oxide glasses and dense films.", "g_per_cm3": 2.41}, "thermal_conductivity": {"method": "Calculated by the harmonic theory of Allen and Feldman, in r²SCAN+rVV10 without spin, by our plane-wave PAW DFT code. That relaxed the cell's atoms again at its volume, to 0.003 eV/Å, and found its force constants by perturbation theory, at 500 eV and Γ. They were interpolated to 4×4×4 wavevectors, with the long-ranged forces of the Born charges. A mode's diffusivity sums its couplings to the others by the heat flux, and we gave that sum's delta function a Gaussian's standard deviation of 1.5 meV, which is four spacings of the lower half of the modes. The modes have Bose–Einstein statistics, and the structure is frozen at every temperature. Anharmonicity, the long free paths of sound waves, any electrons' heat and a film's interfaces are left out.", "known_error": "It usually reads low, and it failed its check on films. For about 55 bulk oxide glasses at room temperature, it gave a median 0.8 of the measured value, and 0.65 to 1.1 for eight in ten. About a quarter of those were measured as diffusivities, which we multiplied by our own heat capacities. For 19 oxide and nitride films the median was 0.8 too, but that range was 0.5 to 1.6, and it predicted the changes between one laboratory's films no better than assuming none. In–Zn and In–Ga–Zn oxides read 0.45 to 0.75, and no oxide of Hf or Zr could be checked. Other temperatures are nearly unchecked, and the cold values can be much lower still, as Si₃N₄'s was at 100 K.", "at_300_k_w_per_m_k": 0.989, "along_x_y_and_z_at_300_k_w_per_m_k": [0.893, 1.16, 0.914], "by_temperature_w_per_m_k": {"100 K": 0.481, "150 K": 0.676, "200 K": 0.813, "250 K": 0.913, "300 K": 0.989, "400 K": 1.09, "500 K": 1.16, "600 K": 1.2}}, "dielectric_response": {"method": "Perturbation theory in r²SCAN+rVV10 by our DFT code, on a shifted 2×2×2 mesh, with the ions' part from the harmonic modes at Γ. One soft mode can dominate that part in a cell.", "known_error": "These weren't themselves checked against measurements. In 356 oxide cells both constants were a median 2% above those of a method in VASP, whose static constant erred by about 25% against measured oxides. That one was 1.6 to 1.8 times too high for five of nine films with much La or Zr, and only 0.4 to 0.6 of the four highest measured constants, those of Nb₂O₅, SrTa₂O₆, LaLuO₃ and a bismuth borate.", "electronic_dielectric_constant": 2.24, "static_dielectric_constant": 4.52, "mean_born_charges_e": {"O": -1.64, "Si": 3.27, "Zn": 1.75}}, "run_times": ["r²SCAN+rVV10 relaxation, perturbation theory with a field and Allen–Feldman sums in our DFT code (100 atoms): 434 s on 16 vCPUs (AMD EPYC)."]}